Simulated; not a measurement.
{"formula": "Sr2ZnSbO6", "space_group": "P2_1/c", "property": "Mössbauer parameters", "of": {"nucleus": "121Sb"}, "method": {"name": "r²SCAN", "program": "dft", "known_error": "In our tests its isomer shifts missed 16 measured ones by 0.5 mm/s on average, and its quadrupole couplings missed 83 measured ones of various elements, three of them Sb's, by 10% in the median."}, "notes": ["The parameters are for atoms at rest. Velocities are for the γ ray of 37.13 keV. The coupling is eQVzz, for the ground level's tabulated quadrupole moment Q of −543 mb (Stone, IAEA, INDC(NDS)-0833, 2021).", "The hyperfine field rests on the calculated magnetic order, leaves out its orbital and dipolar parts, and isn't given as a value. At Sb in Pd₂MnSb it was 15% too large (Phys. Rev. C 13, OSTI 7362589).", "The isomer shift is against InSb, from the density at the nucleus by a straight line that is fitted to the measured shifts of 16 sites. In our tests that line put InSb itself at +0.47 mm/s, and not at zero. How well it ranks similar crystals hasn't been tested.", "Spin–orbit coupling is left out, which can move the gradients at and beside Sb. In our tests it moved some heavy elements' by next to nothing, and Bi's in Bi₂Se₃ by over half.", "The gradients are those of the magnetic state, whose order, uneven filling of the orbitals or slight distortion can give a site a gradient or an asymmetry that the structure's symmetry forbids.", "The remaining notes are on the crystal's structure and ground state.", "r²SCAN can give a metal moments that are too large, or that the real one lacks, and can choose the wrong order."], "caution": "The crystal's structure or ground state is in some doubt; see the notes after the results.", "values": {"sites": {"Sb": {"isomer_shift_mm_per_s": 8.12, "quadrupole_coupling_mm_per_s": -0.5, "Vzz_1e21_V_per_m2": 1.14, "asymmetry": 0.44, "Vzz_axis": "at 40° to its shortest bond (to O)", "contact_hyperfine_field_T": null}}}, "structure": {"cell": {"a": 5.688, "b": 5.605, "c": 9.777, "beta": 125.4}, "sites": [["Sr", "4e", 0.246, 0.0098, 0.7485], ["Zn", "2a", 0, 0, 0], ["Sb", "2d", 0.5, 0, 0.5], ["O", "4e", 0.2129, 0.232, 0.4714], ["O", "4e", 0.2393, 0.741, 0.471], ["O", "4e", 0.3099, 0.0033, 0.2554]], "relaxed_in": "r²SCAN", "starting_structure": "a calculated one from the Alexandria database"}, "ground_state": {"method": "r²SCAN", "program": "dft", "energy_above_hull_meV_per_atom": 66, "magnetic_order": "ferromagnetic"}, "notes_on_the_results": {"notes": ["At Sb the calculation gives a contact hyperfine field of −24.4 T, counted as positive along the crystal's net spin moment.", "By Löwdin's projections, Sb's valence shell holds 0.92 s and 1.79 p electrons, of which the p orbital along the axis of Vzz holds 0.60 electrons, and the two across it 0.60 each on average. These counts move charge from anions to cations, so they compare only between sites with like neighbours, and to about 0.03 electron. In our tests an imbalance of under 0.2 electron followed the gradient poorly. In a few test crystals an s electron was worth about −19 mm/s of shift, and a p electron +1.", "The remaining notes are on the crystal's structure and ground state.", "The crystal's carriers and moments are those of holes in its anions' p bands. A functional without exact exchange spreads such holes too far, and so can a hybrid on the same symmetric structure. A real crystal would probably trap them, on single anions or in bonds between two, and not be a magnetic metal."]}, "run_times": {"this_property": ["r²SCAN single point with electric field gradients, 2 runs (20 atoms, spin-polarised): 71 s (350 k-points) and 83 s (756 k-points) on 16 vCPUs.", "r²SCAN single point (20 atoms, 350 k-points, spin-polarised): 45 s on 16 vCPUs (AMD EPYC).", "Together these used 53 vCPU-minutes."]}}